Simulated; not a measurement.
{"formula": "Nd2Ni2In", "space_group": "P4/mbm", "property": "surface energy and work function", "of": {"face": "(2 0 1)", "termination": "Ni, with Nd at 0.23 Å beneath it as cut"}, "method": {"name": "r²SCAN on a slab", "program": "our DFT code", "known_error": "In our r²SCAN tests, work functions were 0.2 eV too low on average and up to 0.7 (37 faces of 16 crystals), and five elements' mean surface energies within 21% of measurement; compounds' are untested."}, "notes": ["The slab has no spin, so any moment that Ni would take up at the face is left out.", "The surface stress is rough: in our test on one face of a metal, it went from 0.8 to 1.9 N/m with the mesh and the thickness.", "The cut breaks 14.9 Nd–Ni (2.90 to 2.96 Å), 12.4 Nd–Nd (3.79 to 3.91 Å), 10.0 Nd–In (3.36 Å) and 5.0 Ni–In (3.01 Å) bonds per nm², for the two new faces together.", "The slab is bare and stoichiometric. A learned potential (PET-OMat) chose its cut and starting positions, from which r²SCAN relaxed it. A reconstruction may have been missed, and no other thickness was tried.", "The remaining notes are on the crystal's structure and ground state.", "A real form can lie above another if it is made at high pressure or temperature. DFT can also misrank two forms, as r²SCAN puts rutile above anatase, and hcp Co above bcc.", "Nd is calculated as trivalent, with its 4f electrons held in the core, so their moment and levels are left out. Its PAW file is pslibrary's, regenerated with an added f projector that was set by agreement with VASP."], "values": {"surface_energy_J_per_m2": 1.04, "work_function_eV": 3.24, "tensile_surface_stress_averaged_over_directions_N_per_m": 1.0, "outer_atoms_move_out_from_slab_middle_A": {"Ni": -0.34}}, "structure": {"cell": {"a": 7.509, "c": 3.814}, "sites": [["Nd", "4g", 0.1784, 0.6784, 0], ["Ni", "4h", 0.3844, 0.8844, 0.5], ["In", "2b", 0, 0, 0.5]], "relaxed_in": "r²SCAN", "starting_structure": "a calculated one from the Materials Project", "slab": {"atoms": 40, "thickness_A": 10.7, "surface_cell": {"a": 7.51, "b": 10.7, "gamma": 90.0}}}, "ground_state": {"method": "r²SCAN", "program": "our DFT code", "energy_above_hull_meV_per_atom": 25, "magnetic_order_without_4f_moments": "none"}, "notes_on_the_results": {"notes": ["The remaining notes are on the crystal's structure and ground state.", "The crystal lies 25 meV per atom above another structure of this formula, one built by analogy with a form of Sm₂Ni₂In, in space group Cmmm."]}, "run_times": {"this_property": ["The learned potential PET-OMat, first guess at the structure, which DFT may not use (10 atoms): 7 s on 4 vCPUs (Intel Xeon).", "The learned potential PET-OMat, screening and relaxations of candidate slabs, 3 runs (at most 112 atoms): from 55 s (1 face) to 3.7 min (11 faces) on 16 vCPUs (AMD EPYC), summing to 5.8 min.", "Our DFT code, r²SCAN relaxation in a fixed cell, 6 runs (cell with vacuum): from 54 s (20 atoms, 50 k-points, 6 steps) to 4.4 min (60 atoms, 20 k-points, 5 steps) on 16 vCPUs (Intel Xeon), summing to 11 min.", "Our DFT code, r²SCAN single point, 9 runs: from 22 s (10 atoms, 1,080 k-points) to 8.8 min (60 atoms, 45 k-points, cell with vacuum) on 16 vCPUs (Intel Xeon), summing to 22 min.", "Our DFT code, r²SCAN single point, 2 runs (10 atoms): 63 s (1,200 k-points) and 3.0 min (1,170 k-points) on 4 vCPUs.", "Together these used 11 vCPU-hours.", "These runs were for 6 cuts of its faces together."]}}